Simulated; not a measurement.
{"formula": "FrMnVF6", "space_group": "Imma", "property": "effective masses", "method": {"name": "r²SCAN+U without spin–orbit coupling or phonons, as the bare bands' conductivity masses, averaged over each edge's carriers at 300 K", "program": "The DFT code and BoltzTraP2 26.3.1"}, "notes": ["A carrier's mass is the harmonic mean over directions.", "The distance to the next band is the least at one k-point, among the states within 0.1 eV of the edge.", "The masses are averaged over magnetic domains.", "The moments are held in their order, which a real crystal may have lost at 300 K. Another order, even of nearly the same energy, can halve or double a heavy mass.", "Values are capped at 50 mₑ. A heavier mass is only rough, and the interpolation's noise can make it far too light.", "These masses can depend strongly on the U, and with the same U two codes differed by a quarter in one of our tests. Real carriers in such a crystal may hop as small polarons, which are left out.", "Coordinates of k are in the reciprocal axes of the conventional cell.", "The remaining notes are on the crystal's structure and ground state.", "Nearly all the compounds of Fr from which the hull is built are copies of like elements' compounds, so a missing competing phase is likelier than usual.", "In our tests on five chlorides and bromides, the gap in r²SCAN with a U was up to 1.5 eV too narrow. We have tested no fluoride, whose gap may be several eV too narrow.", "r²SCAN+U can choose the wrong magnetic order, or give one to a crystal that really has none."], "caution": "Some of these results are doubtful; see the notes after them.", "values": {"electron_mass_mₑ": "over 50", "electron_masses_by_direction_mₑ": {"along c": "over 50", "along b": "over 50", "along a": "over 50"}, "electron_density_of_states_mass_mₑ": 26, "effective_density_of_conduction_states_at_300_K_per_cm3": 3.4e+21, "conduction_bottom_at": "zone-boundary point k = (0.5, 0, 0.5)", "distance_to_the_next_conduction_band_of_its_spin_eV": 1.22, "hole_mass_mₑ": 7.4, "hole_masses_by_direction_mₑ": {"along c": 5.0, "along a": 9.5, "along b": 9.7}, "hole_density_of_states_mass_mₑ": 12, "effective_density_of_valence_states_at_300_K_per_cm3": 1.1e+21, "valence_top_at": "zone-boundary point k = (0.5, 0.5, 0)", "distance_to_the_next_valence_band_of_its_spin_eV": 0.1}, "structure": {"cell": {"a": 7.533, "b": 7.581, "c": 10.614}, "sites": [["Fr", "4e", 0, 0.25, 0.6277], ["Mn", "4c", 0.25, 0.25, 0.25], ["V", "4a", 0, 0, 0], ["F", "4e", 0, 0.25, 0.3304], ["F", "4e", 0, 0.25, 0.9418], ["F", "16j", 0.1812, 0.0444, 0.1227]], "relaxed_in": "r²SCAN+U (U = 1.7 eV on Mn and 1 eV on V)", "starting_structure": "a guess, made by putting other elements into another crystal's structure, with its cell estimated from like compounds, by learned potentials and a fit to DFT's volumes"}, "ground_state": {"method": "r²SCAN+U", "program": "dft", "energy_above_hull_meV_per_atom": 0, "magnetic_order": "antiferromagnetic"}, "notes_on_the_results": {"notes": ["Electrons, whose edge lies at the zone-boundary point k = (0.5, 0, 0.5): 60 mₑ along c, 110 along b and 120 along a, with a harmonic mean of 88. Their density-of-states mass, with all bands and valleys, is 26.2 mₑ. At the edge's own wavevector, the next band of its spin lies 1.25 eV higher. Among the states within 0.1 eV of the edge, that vertical distance falls to about 1.22 eV.", "The gap of these bands, 1.75 eV, is well under HSE06's, 3.36, but HSE06 can overstate the gaps of such compounds, so either may be the nearer."], "on_the_method": {"known_error": "We have no test on magnets or on bands as narrow as its electrons' and holes', whose masses depend strongly on the functional and the U, and whose real carriers often hop as small polarons."}}, "run_times": {"this_property": ["r²SCAN+U single point with band energies, 6 runs (18 atoms, 5×5×5 k-mesh, spin-polarised): from 2.1 min (bands at 98 k-points) to 3.8 min (bands at 307 k-points) on 16 vCPUs (Intel Xeon), summing to 17 min.", "BoltzTraP2, band interpolation and Boltzmann transport (18 atoms, 8 bands, 468 irreducible k-points): 9 s on 4 vCPUs (AMD EPYC).", "Together these used 4.5 vCPU-hours."]}}